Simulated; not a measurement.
{"formula": "Rb2YScTe4", "space_group": "P2/m", "property": "band gap", "method": {"name": "HSE06, without phonons or spin–orbit coupling, but for the values that name the coupling", "program": "dft", "known_error": "In our tests on 150 semiconductors to which it gave 1 to 4 eV, HSE06 missed the measured gap by 0.3 eV on average, and was up to about 1 eV too narrow in ionic ones."}, "notes": ["The change that spin–orbit coupling makes to the gap is from HSE06 made self-consistent with it.", "In our tests on 16 gaps under 4 eV, HSE06 with the coupling was 0.2 eV narrower than measured on average, and it can be 1 eV narrower in an ionic crystal.", "Coordinates of k are in the reciprocal axes of the conventional cell."], "structure": {"cell": {"a": 7.622, "b": 4.396, "c": 8.789, "beta": 106.77}, "sites": [["Rb", "1a", 0, 0, 0], ["Rb", "1e", 0.5, 0.5, 0], ["Y", "1f", 0, 0.5, 0.5], ["Sc", "1g", 0.5, 0, 0.5], ["Te", "2m", 0.2433, 0, 0.6993], ["Te", "2n", 0.2786, 0.5, 0.306]], "relaxed_in": "r²SCAN+rVV10", "starting_structure": "a calculated one from the Alexandria database"}, "values": {"band_gap_eV": 1.76, "gap_type": "direct", "valence_top_at": "Γ", "conduction_bottom_at": "Γ", "least_direct_gap_eV": 1.76, "band_gap_with_spin_orbit_eV": 1.44, "least_direct_gap_with_spin_orbit_eV": 1.44}, "ground_state": {"method": "r²SCAN+rVV10", "program": "dft", "energy_above_hull_meV_per_atom": 8, "band_gap_eV": 1.31, "band_gap_with_spin_orbit_eV": 1.02, "magnetic_order": "none"}, "notes_on_the_results": {"notes": ["The conduction bands are as low at the zone-boundary point k = (0.5, 0.5, −0.5), to within 0.01 eV."]}, "run_times": {"this_property": ["HSE06 single point with band energies, 2 runs (8 atoms): 12 s (18 k-points, bands at 1 k-point) and 17 s (48 k-points, bands at 4 k-points) on 16 vCPUs (Intel Xeon).", "HSE06+SOC single point with band energies (8 atoms, 18 k-points, bands at 1 k-point): 56 s on 16 vCPUs (Intel Xeon).", "Together these used 23 vCPU-minutes."]}}